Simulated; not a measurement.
{"formula": "Sr2ScUO6", "space_group": "P2_1/c", "property": "orbital make-up of the electronic states", "method": {"name": "r²SCAN+U (U = 1 eV on uranium), with Löwdin's projections of the states", "program": "dft", "known_error": "We haven't tested it with a U on an f shell, and without a U another choice of orbitals often changes a share by 10 to 60% of itself, and typically moves a centre by 0.1 eV, or by 0.3 for an early metal's d and 0.7 for a metal's p."}, "notes": ["The DFT code projects the states on free atoms' orbitals, made orthogonal by Löwdin's method, and our own script averages over energy, so counts and shares are approximate.", "A shell's centre is the mean energy of the middle 80% of its filled states, over all its element's atoms, and its marks are the means around their 10% and 90% points. Its count includes its share of the bonds, so a formally empty shell has one too.", "What a shell has below the lowest energy that is counted, as in the 2s bands of N, O and F, is left out, so its count can be short.", "Energies are from the valence-band top, and states are counted down to −12 eV. A shell may have gaps between its marks, so its centre is a mean and needn't be a level. Weight in a distant band can pull a mark far out, and the centre too.", "The U lowers the filled states of the shell that it acts on and raises the empty ones, so these figures depend on its size.", "In reality the 5f states of U are much changed by spin–orbit coupling and by correlation, which are left out, so their figures are only a rough guide.", "The shares of the highest filled and the lowest empty state are means over any states that are degenerate with them. Those within 0.3 eV can differ, since a flatter band nearby can outweigh that state.", "The rest of the states lies in shells that aren't named, such as most elements' outer s, or in no orbital, as between the atoms. Most metals' empty p shells aren't projected on, so their neighbours' counts and shares take in part of that weight.", "The empty d shell of Sr is projected on for the shares, and not for the counts.", "The d shells of Sr, Sc and U are wide enough to take in part of the neighbours' states, so their weight in the filled states can be too high.", "The remaining notes are on the crystal's structure and ground state.", "The ground state's moments on uranium are the spins alone, without the orbital moments that spin–orbit coupling brings. The real moments on uranium, and their order, may be quite different, or they may vanish.", "In our tests on UO₂, CeO₂ and CeF₃, the gap in r²SCAN+U was about 1 to 3 eV too narrow (against the measured gaps in Chen and Kaltsoyannis, J. Phys. Chem. C 126, 11426, 2022; Lukens et al., Chemical Science, 2023; and Itoh et al., Journal of Luminescence, 2009).", "With spin–orbit coupling a gap in r²SCAN+U is usually too narrow, so it needn't be nearer the real one than the gap without.", "r²SCAN+U can choose the wrong magnetic order, or give one to a crystal that really has none."], "caution": "The crystal's structure or ground state is in some doubt; see the notes after the results.", "structure": {"cell": {"a": 5.85, "b": 5.916, "c": 10.137, "beta": 125.09}, "sites": [["Sr", "4e", 0.2406, 0.0366, 0.7493], ["Sc", "2a", 0, 0, 0], ["U", "2d", 0.5, 0, 0.5], ["O", "4e", 0.165, 0.2122, 0.4567], ["O", "4e", 0.2423, 0.7094, 0.4552], ["O", "4e", 0.331, 0.0242, 0.2479]], "relaxed_in": "r²SCAN+U (U = 1 eV on uranium)", "starting_structure": "a calculated one from the Alexandria database"}, "values": {"filled_shells": {"Sc 3d": {"electrons_per_atom": 1.2, "centre_eV": -3.48, "lower_mark_eV": -4.5, "upper_mark_eV": -2.2}, "U 6d": {"electrons_per_atom": 1.7, "centre_eV": -3.98, "lower_mark_eV": -4.6, "upper_mark_eV": -2.9}, "U 5f": {"electrons_per_atom": 2.6, "centre_eV": -1.64, "lower_mark_eV": -3.4, "upper_mark_eV": 0.0}, "O 2p": {"electrons_per_atom": 4.9, "centre_eV": -2.92, "lower_mark_eV": -4.3, "upper_mark_eV": -1.7}}, "shares_within_0.3_eV_of_the_valence_band_top_percent": {"U 5f": 99}, "shares_within_0.3_eV_of_the_conduction_band_bottom_percent": {"U 5f": 77, "Sc 3d": 12, "O 2p": 5, "Sr 4d": 3, "the rest": 2}, "shares_of_the_highest_filled_state_percent": {"U 5f": 99}, "shares_of_the_lowest_empty_state_percent": {"U 5f": 70, "Sc 3d": 18, "O 2p": 5, "Sr 4d": 5, "the rest": 2}, "other_spins_edge_below_the_valence_band_top_eV": 1.29, "other_spins_edge_above_the_conduction_band_bottom_eV": 0.18, "top_and_bottom_have_opposite_spins": false}, "ground_state": {"method": "r²SCAN+U", "program": "dft", "energy_above_hull_meV_per_atom": 0, "magnetic_order": "ferromagnetic", "kind_of_order_is_decided_in_this_method": false}, "notes_on_the_results": {"notes": ["The remaining notes are on the crystal's structure and ground state.", "The magnetic order is undecided, since the lowest states are too close to rank with confidence.", "The gap depends on the order: in r²SCAN+U and on the same k-points, another state, with opposed spins and no net moment, has a gap that is 0.12 eV wider.", "The electrons with a U may settle in several states, and this is the lowest that a search found in this cell."]}, "run_times": {"this_property": ["r²SCAN+U single point with density of states, 2 runs (20 atoms, 75 k-points, 700-point k-mesh for the density of states, spin-polarised): 99 s to 1.8 min each on 16 vCPUs (AMD EPYC).", "Of these, the runs added for the analysis of the shells (methods run: r²SCAN+U) used 29 vCPU-minutes.", "Of these, the runs added for the analysis of the band edges (methods run: r²SCAN+U) used 26 vCPU-minutes.", "A calculation may also rest on runs that weren't added for it."]}}